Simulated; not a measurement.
{"title": "Selective deposition: Ru(tmm)(CO)₃ [tricarbonyl(trimethylenemethane)ruthenium] on a layer of the inhibitor tBuCOOH [pivalic acid] on amorphous SiO₂ with 4.1 OH per nm²", "layer": {"each_molecule_binds_by": "tBuCOOH + OH* → C₅H₉O₂* + H₂O", "molecules_in_the_full_cell": 4, "molecules_per_nm2": 2.8, "note": "The layer is taken as given here, whether or not it would form and last at a process's temperature."}, "notation": "A star marks what is bound to the surface, and an inhibitor's group is written as its formula in square brackets.", "series": [{"series": "Selective deposition: Ru(tmm)(CO)₃ [tricarbonyl(trimethylenemethane)ruthenium] on a layer of tBuCOOH [pivalic acid] on each surface", "what_changes": "the surface"}, {"series": "Selective deposition: each precursor on a layer of tBuCOOH [pivalic acid] on amorphous SiO₂ with 4.1 OH per nm²", "what_changes": "the precursor"}, {"series": "Selective deposition: Ru(tmm)(CO)₃ [tricarbonyl(trimethylenemethane)ruthenium] on a layer of each inhibitor on amorphous SiO₂ with 4.1 OH per nm²", "what_changes": "the inhibitor"}], "method": {"slab": "The slab was cut from a glass that the learned potential PET-MAD-S 1.6 quenched from the melt, and that r²SCAN+rVV10 relaxed to zero stress. Its lower part is held, and the cut bonds there are capped with H or OH. That potential chose which silanols to condense, and annealed the top, and r²SCAN+rVV10 then chose among several forms. Learned potentials proposed the layer's packing. For this record DFT relaxed all but the 34 held atoms of the slab's 157 (Si₂₉C₂₀H₄₄O₆₄), in a periodic cell of 12.05 by 12.04 Å at 91° (1.45 nm²) that is 30 Å high. Those atoms and that height are the full layer's.", "dft": "Plane-wave PAW DFT, with a cutoff of 540 eV (around which the plane waves fade out), the Γ point alone, Gaussian smearing of 0.01 eV and a dipole correction. Each gas is one molecule in a box, at the same cutoff. Structures were converged on r²SCAN+rVV10's own forces, to 0.05 eV/Å, or at worst 0.1, unless a doubt says otherwise, by our optimiser, in which a learned potential only chooses the next point. Each energy is then a single point with a search for lower electronic states, magnetic ones included. The values in HSE06-D3(BJ), optB88-vdW, rev-vdW-DF2 and ωB97M-V are such single points on r²SCAN+rVV10's structures, and not those methods' own minima or saddles.", "search": "The structures were proposed by the potential PET-MAD (PET-MAD-S 1.6, learned from r²SCAN without spin), with D3(BJ) added. For binding, the whole precursor was dropped on the layer from up to 32 starts, and the lowest were briefly annealed with the layer. A reaction's own start counts as bound too, unless the potential's way in to it has a hump that would hinder it. A lower start behind such a hump is noted, or listed as a reaction if it binds by over 1.8 eV. Each search's energies count from the lowest, in DFT, of a few forms of the layer alone, among them any lower one that it had itself made. These reactions were searched, unless a note says otherwise: the sort that is fastest on the clean face and up to two others, at the roomiest places that the layer leaves, and the likeliest of a few sorts of attack on the inhibitor. For each, the precursor was lowered into the layer from up to 32 starts, held with its bonds half made, and annealed. The lowest structures were climbed to saddles, or scanned along those bonds. Where the top was low, the precursor was also drawn back out by stages, to look for a higher point on its way in. DFT then converged the best path's top and its products, but didn't follow the path between them. A saddle has a negative curvature in DFT along the reacting bonds, and may have soft unstable motions besides. Where none was reached, the top is a structure that springs held, without the springs' energy, which can lie above or below the true saddle. Where the way in has a top too, the values are for the one whose free energy at 500 K is estimated to be higher, and each rate takes whichever is higher by its own method and temperature. A second learned potential also annealed some of the best structures, and its structure is used where DFT found that clearly lower. A lower pose or path, or another reaction altogether, may exist.", "states": "All of these are r²SCAN+rVV10's, unless a key names another method. An atom's number is its place in the cell, and a bonded neighbour is any atom within about 1.3 times the sum of the covalent radii, which at a saddle can be a mere contact. Energies count from the surface before the step, with any arriving gas far away. A slab's gap and edges are those of the whole thin slab at its k-points, surface states and underside included, so they aren't the material's own. The dipole is the whole cell's, and is positive where its positive end is on top. The room above a site is the mean distance to the inhibitors' nearest heavy atom from points 1.5, 3 and 4.5 Å above it, each counted up to 6 Å. Positions are those of the precursor and the atoms that hold it, with the vacuum along +z.", "rates": "Rates are by transition-state theory, from each named method's energies on r²SCAN+rVV10's structures, with a value for each temperature. The spread is the range of the methods' logarithms. rev-vdW-DF2 and optB88-vdW are close kin, so their agreement shows little. Gases are ideal, with their translation, rigid rotation, symmetry number and spin. Calculated vibrations are r²SCAN+rVV10's harmonic ones, of the whole molecule and of the surface's light atoms that it engages. A small imaginary one counts as real, and any under 50 cm⁻¹ is raised to that. Estimated vibrations come from a rule of ours, which turns a gas's rigid motions into soft vibrations and is fitted to calculated ones, so their prefactors are only typical ones. On 919 calculated states, most of them outside that fit, it misses the free energy's thermal part by 12% on average (about 13-fold in a rate at 280 °C), and by far more with bulky ligands, so it's shifted to match a like calculated state where there is one. For a bulky precursor that is bonded or reacting on an insulator's layer, that shift instead comes from fits of ours to how tightly its structure is held, made on about 4,000 calculated states. With each face left out in turn, they miss those states' thermal part by 5% on average (about threefold in a rate at 250 °C). They're less sure in the most crowded states, and at a top that is no saddle. Every site is taken to cover 0.2 nm², to match the calculated one, to ignore its neighbours and to trap each molecule that strikes it while it's empty. Desorption follows from that by detailed balance. “At once” marks a constant over kT/h, about 10¹³ s⁻¹, where this theory fails and no spread is given. A reaction's rate is how fast an unreacted site is converted for good, if that were its only reaction. A product can fall back until its by-product leaves, or until a further step uses it up, which is assumed to take a second. Only the time that a site spends unreacted is counted, so a rate can exceed that step's. The rate includes the wait for a molecule, so it can't exceed the collisions, and methods that all reach that limit may still differ on the barrier. Tunnelling, other conformers and a weakly bound molecule's free gliding are left out, so the spread isn't the whole error. These are single steps on an ideal face, and not rates of growth."}, "known_errors": ["This method's transition states missed our check against measurements: r²SCAN+rVV10 put 18 of 19, mostly of small molecules on silicon and metals, lower against the gas than experiments do, and was off by 0.38 eV on average (76% of their mean size, or 3.7 decades in a rate at 250 °C), and rev-vdW-DF2 by 0.30 eV (59%). A second check judged r²SCAN+rVV10's mean errors by pass marks that we fixed beforehand. Its measurements are mostly of small molecules, and its desorptions mostly of weakly bound ones, near 200 K. The 55 free-energy barriers to desorption from metals were 22% off, mostly too high, which passes, but is no better than guessing one value for all (rev-vdW-DF2 was 30% off, mostly too low, and misses). Without Au and Ag r²SCAN+rVV10's error is 32%, which would miss. The 31 on bare oxides and graphite were 18% off, which passes (rev-vdW-DF2 was 29% off, and misses). The 20 prefactors of desorption were 1.5 decades off, mostly too high, which only just passes, but is no better than guessing one value for all. The 16 free-energy barriers to a first reaction on metals were 26% off, mostly too low, which misses (rev-vdW-DF2 was 26% off, mostly too low, and misses). The 14 free-energy barriers to a layer's decomposition on metals were 51% off, mostly too high, which misses, and is no better than guessing one value for all (rev-vdW-DF2 was 50% off, and misses). The worst was four times too high, in a perfect layer that left its fragments no free site, and 3 more layers gave no value. The 10 chances that a precursor reacts at a collision were 4.2 decades off, too high in 8, which misses, and is no better than guessing one value for all (rev-vdW-DF2 was 4.0 decades off, too high in 8, and misses). About half of those references are our estimates from the dose that saturates a face, whereas the calculation is for its best site. The 12 chances that H₂ or CH₄ reacts at a collision with a metal were 1.6 decades off, too high in 12, which passes (rev-vdW-DF2 was 1.0 decades off, too high in 10, and passes). The 43 full layers' densities were 27% off, which misses. On metals the outcome was right for 42 of 43 molecules that react on heating, and 18 of 27 that leave whole, which misses. Another 5 of its slowest cases hadn't ended. No rate was checked for a precursor of Mo, Ru or Hf, on a native oxide, or for any precursor on a layer.", "The layer is one packing in a small periodic cell, on an ideal slab, and a missing molecule repeats in every cell. A real layer has a range of gaps, and boundaries and dirt, and can spread aside to make room. A co-reactant can also change it, as by hydrolysing a silane's remaining ligands. So these numbers don't say whether a real film grows. No barrier in a layer has been checked against a measurement.", "Forty cases on layers were searched again, from another seed and with twice the effort. In r²SCAN+rVV10, 76 bound states moved by 0.06 eV on average (5% of the binding), and three were lower by 0.2 to 0.9 eV. 126 reactions' tops moved by 0.15 eV (13% of their mean distance from the gas's level): 12 were lower by 0.2 to 1.3 eV, and 14 higher by 0.2 to 1.0. So the fastest rate at 250 °C moved over a hundredfold on 17 of 75 faces. Both searches share their potentials and their rules for sites, and can miss the same path.", "Outside the rates, energies are electronic ones, extrapolated to no smearing, with no zero-point, thermal or entropy terms and no spin–orbit coupling. They hold for this slab and coverage, and the slab's size wasn't varied for this case.", "These are calculated steps on ideal slabs, and no forecast of whether or where a film grows, even where the methods agree. A rule that we built on such steps called 22 of 50 published cases of selective deposition rightly (44%), where always saying “no selectivity” gets 25.", "The SiO₂ slab isn't in its lowest form. The values here count from the slab as it was prepared, unless they say otherwise."], "doubts": ["This is one patch of 1.5 nm² of one glass, whose sites differ from each other and from other patches'. It has strained small rings, and hollows about 5 Å deep."], "on_the_full_layer": {"the_layer_alone": {"room_above_the_roomiest_site_Å": 3.4, "gap_eV": {"r²SCAN+rVV10": 5.18, "HSE06-D3(BJ)": 6.57}, "band_edges_from_the_vacuum_eV": {"r²SCAN+rVV10": {"highest_filled": -6.33, "lowest_empty": -1.15}, "HSE06-D3(BJ)": {"highest_filled": -7.2, "lowest_empty": -0.63}}, "dipole_e_Å": 0.52}, "binding": {"value": {"quantity": "adsorption energy of the whole precursor, which is negative where it binds", "eV": {"r²SCAN+rVV10": -0.64, "HSE06-D3(BJ)": -0.64, "optB88-vdW": -0.89, "rev-vdW-DF2": -0.56, "ωB97M-V": -0.73}, "agreement": "The slab's 5 methods with dispersion agree on the sign, and span 0.33 eV, or 52% of r²SCAN+rVV10's value."}, "held_by": "no bond or hydrogen bond, going by distances", "shortest_distances_Å": {"its H to an inhibitor's O": 2.47}, "height_of_its_Ru_above_the_undisturbed_layer's_highest_heavy_atom_Å": 0.0, "bader_charge_of_the_bound_molecule_e": 0.0}, "reactions": [{"sort": "addition of the face's O–H to its tmm ligand and its Ru", "equation": "O–H* + Ru(tmm)(CO)₃ → O–Ru(CO)₃(tmm·H)*", "outcome": "DFT converged a saddle, which in the learned potential leads from the whole precursor to the products. On the way in between the inhibitors, the potential found no hump that lay above both its own top of the reaction and a level 1.1 eV under the gas.", "values": [{"quantity": "energy of the saddle, from the layer and the gas apart", "eV": {"r²SCAN+rVV10": 1.74, "HSE06-D3(BJ)": 1.86, "optB88-vdW": 1.36, "rev-vdW-DF2": 1.79, "ωB97M-V": 1.68}, "agreement": "The slab's 5 methods with dispersion agree on the sign, and span 0.50 eV, or 29% of r²SCAN+rVV10's value."}, {"quantity": "barrier, from the bound precursor to the saddle", "eV": {"r²SCAN+rVV10": 2.38, "HSE06-D3(BJ)": 2.5, "optB88-vdW": 2.25, "rev-vdW-DF2": 2.34, "ωB97M-V": 2.41}, "agreement": "The slab's 5 methods with dispersion span 0.25 eV, or 11% of r²SCAN+rVV10's value."}, {"quantity": "that top less the same reaction's on the clean face, each from its own reactants apart, in its own cell and at its own best site, which needn't be the same one", "eV": {"r²SCAN+rVV10": 1.58, "HSE06-D3(BJ)": 1.74, "optB88-vdW": 1.46, "rev-vdW-DF2": 1.55, "ωB97M-V": 1.55}, "agreement": "The slab's 5 methods with dispersion agree on the sign, and span 0.28 eV, or 18% of r²SCAN+rVV10's value."}, {"quantity": "reaction energy with all the products on the surface, from the layer and the gas apart", "eV": {"r²SCAN+rVV10": 0.38, "HSE06-D3(BJ)": 0.6, "optB88-vdW": 0.13, "rev-vdW-DF2": 0.64, "ωB97M-V": 0.2}, "agreement": "The slab's 5 methods with dispersion agree on the sign, and span 0.51 eV, or 134% of r²SCAN+rVV10's value."}], "states": [{"state": "the reaction's top", "energy_eV": 1.74, "lengths_Å": {"H91–C162": 1.19, "Ru158–O90": 3.2, "O90–H91": 1.62, "Ru158–C162": 2.63}, "height_of_its_Ru_above_the_undisturbed_layer's_highest_heavy_atom_Å": -1.3, "bonded_neighbours_Å": {"O90": "Si69 1.57", "H91": "C162 1.19", "Ru158": "C169 1.83, C171 1.93, C173 1.96, C160 2.13, C161 2.22, C159 2.27", "C162": "H168 1.08, H167 1.10, H91 1.19, C160 1.47"}, "bader_charges_e": {"O90": -1.52, "H91": 0.26, "Ru158": 0.96, "C162": -0.19}, "gap_eV": {"r²SCAN+rVV10": 2.16, "HSE06-D3(BJ)": 3.18}, "dipole_e_Å": 0.74}, {"state": "the products on the surface", "energy_eV": 0.38, "lengths_Å": {"H91–C162": 1.09, "Ru158–O90": 2.12, "O90–H91": 3.79, "Ru158–C162": 3.28}, "height_of_its_Ru_above_the_undisturbed_layer's_highest_heavy_atom_Å": -2.3, "bonded_neighbours_Å": {"O90": "Si69 1.58, Ru158 2.12", "H91": "C162 1.09", "Ru158": "C169 1.86, C173 1.92, C171 1.92, C161 2.26, C160 2.30, C159 2.32, O90 2.12", "C162": "H167 1.08, H168 1.08, H91 1.09, C160 1.48"}, "bader_charges_e": {"O90": -1.48, "H91": 0.02, "Ru158": 1.09, "C162": 0.07}, "gap_eV": {"r²SCAN+rVV10": 3.5, "HSE06-D3(BJ)": 4.55}, "dipole_e_Å": 0.42}]}, {"sort": "loss of its CO to the gas", "equation": "Ru(tmm)(CO)₃ → Ru(tmm)(CO)₂* + CO"}, {"sort": "an attack at a lone pair of the inhibitor's O", "equation": "[C₅H₉O₂]* + Ru(tmm)(CO)₃ → [C₅H₉O₂]Ru(tmm)(CO)₂* + CO", "outcome": "DFT converged a saddle. On the way in between the inhibitors, the potential found no hump that lay above both its own top of the reaction and a level 1.1 eV under the gas.", "doubts": ["Some of these results are doubtful; see the notes after them."], "values": [{"quantity": "energy of the saddle, from the layer and the gas apart", "eV": {"r²SCAN+rVV10": 1.55, "HSE06-D3(BJ)": 1.53, "optB88-vdW": 1.16, "rev-vdW-DF2": 1.57, "ωB97M-V": 1.28}, "agreement": "The slab's 5 methods with dispersion agree on the sign, and span 0.41 eV, or 26% of r²SCAN+rVV10's value."}, {"quantity": "barrier, from the bound precursor to the saddle", "eV": {"r²SCAN+rVV10": 2.19, "HSE06-D3(BJ)": 2.16, "optB88-vdW": 2.04, "rev-vdW-DF2": 2.12, "ωB97M-V": 2.01}, "agreement": "The slab's 5 methods with dispersion span 0.18 eV, or 8% of r²SCAN+rVV10's value."}, {"quantity": "reaction energy with all the products on the surface, from the layer and the gas apart", "eV": {"r²SCAN+rVV10": 1.16, "HSE06-D3(BJ)": 1.11, "optB88-vdW": 0.81, "rev-vdW-DF2": 1.21, "ωB97M-V": 0.84}, "agreement": "The slab's 5 methods with dispersion agree on the sign, and span 0.40 eV, or 34% of r²SCAN+rVV10's value."}, {"quantity": "reaction energy with its last product in the gas, from the layer and the gas apart", "eV": {"r²SCAN+rVV10": 1.28, "HSE06-D3(BJ)": 1.25, "optB88-vdW": 0.97, "rev-vdW-DF2": 1.32, "ωB97M-V": 0.98}, "agreement": "The slab's 5 methods with dispersion agree on the sign, and span 0.35 eV, or 27% of r²SCAN+rVV10's value."}], "states": [{"state": "the reaction's top", "energy_eV": 1.55, "lengths_Å": {"Ru158–O116": 2.7, "Ru158–C169": 2.89}, "height_of_its_Ru_above_the_undisturbed_layer's_highest_heavy_atom_Å": -0.6, "bonded_neighbours_Å": {"O116": "C114 1.21", "Ru158": "C173 1.87, C171 1.89, C160 2.07, C162 2.12, C161 2.26, C159 2.31", "C169": "O170 1.13"}, "bader_charges_e": {"O116": -1.24, "Ru158": 0.88, "C169": 1.15}, "gap_eV": {"r²SCAN+rVV10": 2.91, "HSE06-D3(BJ)": 3.8}, "dipole_e_Å": -0.15}, {"state": "the products on the surface", "energy_eV": 1.16, "lengths_Å": {"Ru158–O116": 2.2, "Ru158–C169": 4.28}, "height_of_its_Ru_above_the_undisturbed_layer's_highest_heavy_atom_Å": -0.9, "bonded_neighbours_Å": {"O116": "C114 1.22, Ru158 2.20", "Ru158": "C173 1.87, C171 1.88, C160 2.07, C162 2.15, C161 2.25, C159 2.26, O116 2.20", "C169": "O170 1.13"}, "bader_charges_e": {"O116": -1.23, "Ru158": 0.94, "C169": 1.21}, "gap_eV": {"r²SCAN+rVV10": 3.47, "HSE06-D3(BJ)": 4.49}, "dipole_e_Å": -0.24}, {"state": "the surface without what leaves", "energy_eV": 1.28, "lengths_Å": {"Ru158–O116": 2.21}, "height_of_its_Ru_above_the_undisturbed_layer's_highest_heavy_atom_Å": -1.0, "bonded_neighbours_Å": {"O116": "C114 1.22, Ru158 2.21", "Ru158": "C173 1.88, C171 1.88, C160 2.07, C162 2.15, C161 2.26, C159 2.26, O116 2.21"}, "bader_charges_e": {"O116": -1.23, "Ru158": 0.94}, "gap_eV": {"r²SCAN+rVV10": 3.48, "HSE06-D3(BJ)": 4.51}, "dipole_e_Å": -0.19}], "positions_Å": {"the reaction's top": "C114 6.42 5.78 16.40; O116 6.87 5.74 17.52; Ru158 7.15 7.92 19.09; C159 5.32 8.76 20.23; C160 6.06 9.65 19.41; C161 5.96 9.49 18.00; C162 7.41 9.87 19.87; H163 5.45 8.80 21.30; H164 4.37 8.40 19.87; H165 6.59 10.09 17.34; H166 5.03 9.14 17.57; H167 8.07 10.49 19.27; H168 7.59 9.91 20.94; C169 5.31 5.93 20.08; O170 5.12 5.59 21.15; C171 8.10 7.03 20.46; O172 8.73 6.61 21.34; C173 8.60 8.11 17.93; O174 9.49 8.46 17.28"}, "notes_on_the_results": {"doubts": ["Its saddle wasn't followed down to the reactants and the products."]}}], "rates": {"celsius": [150, 250, 350], "gas_pressure_Pa": 10, "log10_collisions_with_a_site_per_second": [4.2, 4.2, 4.1], "the_whole_molecule": {"vibrations": "estimated", "entropy_of_adsorption_J_per_mol_K_at_250_C_and_1_bar": -184, "desorption": {"log10_prefactor_per_second_at_250_C": 17.6, "arrhenius_activation_energy_eV_at_250_C": {"r²SCAN+rVV10": 0.52, "optB88-vdW": 0.77, "HSE06-D3(BJ)": 0.53, "ωB97M-V": 0.62}, "log10_rate_constant_per_second": {"r²SCAN+rVV10": [11.3, 12.5, "at once"], "rev-vdW-DF2": [12.3, "at once", "at once"], "optB88-vdW": [8.3, 10.1, 11.3], "HSE06-D3(BJ)": [11.3, 12.5, "at once"], "ωB97M-V": [10.2, 11.6, 12.5], "spread": [4.0, null, null]}}, "log10_share_of_sites_taken_if_it_did_not_react": {"r²SCAN+rVV10": [-7.1, -8.3, -9.2], "rev-vdW-DF2": [-8.0, -9.1, -9.8], "optB88-vdW": [-4.1, -5.9, -7.2], "HSE06-D3(BJ)": [-7.0, -8.3, -9.2], "ωB97M-V": [-6.0, -7.4, -8.4], "spread": [3.9, 3.2, 2.6]}}, "reactions": [{"equation": "O–H* + Ru(tmm)(CO)₃ → O–Ru(CO)₃(tmm·H)*", "note": "By r²SCAN+rVV10 at 250 °C its product mostly falls back, so its rate rests on the assumed further step, and would be higher if that is quicker.", "vibrations": "estimated", "over_its_transition_state_from_the_bound_molecule": {"log10_prefactor_per_second_at_250_C": 12.2, "log10_rate_constant_per_second": {"r²SCAN+rVV10": [-15.7, -10.4, -6.7], "rev-vdW-DF2": [-15.3, -10.0, -6.5], "optB88-vdW": [-14.1, -9.1, -5.7], "HSE06-D3(BJ)": [-17.1, -11.5, -7.7], "ωB97M-V": [-16.1, -10.7, -7.0], "spread": [3.0, 2.4, 2.0]}}, "log10_rate_per_site_per_second_if_it_were_the_only_reaction": {"r²SCAN+rVV10": [-22.8, -19.5, -18.7], "rev-vdW-DF2": [-23.8, -22.0, -20.8], "optB88-vdW": [-18.3, -17.1, -16.7], "HSE06-D3(BJ)": [-24.2, -21.6, -20.5], "ωB97M-V": [-22.0, -18.3, -17.3], "spread": [5.9, 4.9, 4.1]}}, {"equation": "Ru(tmm)(CO)₃ → Ru(tmm)(CO)₂* + CO"}, {"equation": "[C₅H₉O₂]* + Ru(tmm)(CO)₃ → [C₅H₉O₂]Ru(tmm)(CO)₂* + CO, where the inhibitor's group is in square brackets", "vibrations": "estimated", "over_its_transition_state_from_the_bound_molecule": {"log10_prefactor_per_second_at_250_C": 13.2, "arrhenius_activation_energy_eV_at_250_C": {"r²SCAN+rVV10": 2.16, "rev-vdW-DF2": 2.1, "optB88-vdW": 2.02, "HSE06-D3(BJ)": 2.14, "ωB97M-V": 1.98}, "log10_rate_constant_per_second": {"r²SCAN+rVV10": [-12.5, -7.6, -4.3], "rev-vdW-DF2": [-11.8, -7.0, -3.8], "optB88-vdW": [-10.8, -6.3, -3.1], "HSE06-D3(BJ)": [-12.3, -7.4, -4.1], "ωB97M-V": [-10.4, -5.9, -2.9], "spread": [2.1, 1.7, 1.4]}}, "log10_reverse_rate_constant_per_second": {"r²SCAN+rVV10": [7.8, 8.6, 9.2], "rev-vdW-DF2": [8.1, 8.9, 9.4], "optB88-vdW": [8.3, 9.0, 9.5], "HSE06-D3(BJ)": [7.5, 8.4, 9.0], "ωB97M-V": [7.2, 8.1, 8.8], "spread": [1.1, 0.9, 0.7]}, "desorption_of_its_by_product": "at once", "log10_chance_that_a_colliding_molecule_reacts_before_it_leaves": {"r²SCAN+rVV10": [-23.8, -20.1, -17.6], "rev-vdW-DF2": [-24.1, -20.3, -17.7], "optB88-vdW": [-19.2, -16.4, -14.4], "HSE06-D3(BJ)": [-23.5, -19.9, -17.4], "ωB97M-V": [-20.6, -17.6, -15.4], "spread": [4.9, 3.9, 3.3]}, "log10_rate_per_site_per_second_if_it_were_the_only_reaction": {"r²SCAN+rVV10": [-19.6, -16.0, -13.5], "rev-vdW-DF2": [-19.8, -16.2, -13.6], "optB88-vdW": [-14.9, -12.2, -10.3], "HSE06-D3(BJ)": [-19.3, -15.7, -13.3], "ωB97M-V": [-16.4, -13.4, -11.3], "spread": [4.9, 4.0, 3.3]}}]}}, "on_the_layer_with_one_molecule_missing": {"the_layer_alone": {"room_above_the_roomiest_site_Å": 4.3, "gap_eV": {"r²SCAN+rVV10": 5.1, "HSE06-D3(BJ)": 6.26}, "band_edges_from_the_vacuum_eV": {"r²SCAN+rVV10": {"highest_filled": -6.59, "lowest_empty": -1.48}, "HSE06-D3(BJ)": {"highest_filled": -7.46, "lowest_empty": -1.2}}, "dipole_e_Å": -0.13}, "binding": {"value": {"quantity": "adsorption energy of the whole precursor, which is negative where it binds", "eV": {"r²SCAN+rVV10": -0.72, "HSE06-D3(BJ)": -0.75, "optB88-vdW": -0.96, "rev-vdW-DF2": -0.64, "ωB97M-V": -0.76}, "agreement": "The slab's 5 methods with dispersion agree on the sign, and span 0.32 eV, or 44% of r²SCAN+rVV10's value."}, "held_by": "no bond or hydrogen bond, going by distances", "shortest_distances_Å": {"its H to an inhibitor's O": 2.37}, "height_of_its_Ru_above_the_undisturbed_layer's_highest_heavy_atom_Å": -0.7, "bader_charge_of_the_bound_molecule_e": -0.01}, "reactions": [{"sort": "addition of the face's O–H to its tmm ligand and its Ru", "equation": "O–H* + Ru(tmm)(CO)₃ → O–Ru(CO)₃(tmm·H)*", "outcome": "DFT converged a saddle. On the way in between the inhibitors, the potential found no hump that lay above both its own top of the reaction and a level 1.1 eV under the gas.", "doubts": ["Some of these results are doubtful; see the notes after them."], "values": [{"quantity": "energy of the saddle, from the layer and the gas apart", "eV": {"r²SCAN+rVV10": 0.91, "HSE06-D3(BJ)": 0.97, "optB88-vdW": 0.68, "rev-vdW-DF2": 1.0, "ωB97M-V": 0.85}, "agreement": "The slab's 5 methods with dispersion agree on the sign, and span 0.32 eV, or 35% of r²SCAN+rVV10's value."}, {"quantity": "barrier, from the bound precursor to the saddle", "eV": {"r²SCAN+rVV10": 1.63, "HSE06-D3(BJ)": 1.72, "optB88-vdW": 1.65, "rev-vdW-DF2": 1.64, "ωB97M-V": 1.61}, "agreement": "The slab's 5 methods with dispersion span 0.11 eV, or 7% of r²SCAN+rVV10's value."}, {"quantity": "that top less the same reaction's on the clean face, each from its own reactants apart, in its own cell and at its own best site, which needn't be the same one", "eV": {"r²SCAN+rVV10": 0.74, "HSE06-D3(BJ)": 0.85, "optB88-vdW": 0.78, "rev-vdW-DF2": 0.76, "ωB97M-V": 0.72}, "agreement": "The slab's 5 methods with dispersion agree on the sign, and span 0.13 eV, or 18% of r²SCAN+rVV10's value."}, {"quantity": "reaction energy with all the products on the surface, from the layer and the gas apart", "eV": {"r²SCAN+rVV10": -0.49, "HSE06-D3(BJ)": -0.43, "optB88-vdW": -0.73, "rev-vdW-DF2": -0.33, "ωB97M-V": -0.68}, "agreement": "The slab's 5 methods with dispersion agree on the sign, and span 0.40 eV, or 82% of r²SCAN+rVV10's value."}], "states": [{"state": "the reaction's top", "energy_eV": 0.91, "lengths_Å": {"H95–C148": 1.26, "Ru144–O94": 2.95, "O94–H95": 1.45, "Ru144–C148": 2.57}, "height_of_its_Ru_above_the_undisturbed_layer's_highest_heavy_atom_Å": -1.0, "bonded_neighbours_Å": {"O94": "Si79 1.59", "H95": "C148 1.26", "Ru144": "C155 1.83, C159 1.94, C157 1.95, C146 2.12, C147 2.25, C145 2.26", "C148": "H154 1.09, H153 1.09, H95 1.26, C146 1.47"}, "bader_charges_e": {"O94": -1.51, "H95": 0.31, "Ru144": 0.98, "C148": -0.2}, "gap_eV": {"r²SCAN+rVV10": 2.92, "HSE06-D3(BJ)": 3.94}, "dipole_e_Å": 0.43}, {"state": "the products on the surface", "energy_eV": -0.49, "lengths_Å": {"H95–C148": 1.09, "Ru144–O94": 2.12, "O94–H95": 2.5, "Ru144–C148": 3.33}, "height_of_its_Ru_above_the_undisturbed_layer's_highest_heavy_atom_Å": -1.7, "bonded_neighbours_Å": {"O94": "Si79 1.59, Ru144 2.12", "H95": "C148 1.09", "Ru144": "C155 1.86, C159 1.92, C157 1.93, C147 2.28, C145 2.29, C146 2.30, O94 2.12", "C148": "H153 1.09, H95 1.09, H154 1.09, C146 1.49"}, "bader_charges_e": {"O94": -1.49, "H95": 0.04, "Ru144": 1.09, "C148": 0.04}, "gap_eV": {"r²SCAN+rVV10": 3.94, "HSE06-D3(BJ)": 4.96}, "dipole_e_Å": 0.14}], "positions_Å": {"the reaction's top": "Si79 11.25 6.49 14.87; O94 11.46 5.27 15.86; H95 12.68 5.40 16.65; Ru144 11.91 6.06 18.66; C145 13.70 4.93 19.47; C146 14.02 5.89 18.48; C147 13.81 7.26 18.77; C148 13.85 5.46 17.08; H149 13.74 3.88 19.22; H150 13.83 5.18 20.52; H151 13.94 7.98 17.97; H152 13.97 7.63 19.77; H153 14.28 6.17 16.36; H154 14.17 4.44 16.90; C155 11.41 6.47 20.38; O156 11.15 6.71 21.47; C157 10.60 4.63 18.49; O158 9.87 3.77 18.41; C159 10.79 7.49 17.97; O160 10.17 8.39 17.68"}, "notes_on_the_results": {"doubts": ["Its saddle wasn't followed down to the reactants and the products."]}}, {"sort": "loss of its CO to the gas", "equation": "Ru(tmm)(CO)₃ → Ru(tmm)(CO)₂* + CO", "outcome": "DFT converged a saddle, which in the learned potential leads from the whole precursor to the products. On the way in between the inhibitors, the potential found no hump that lay above both its own top of the reaction and a level 1.1 eV under the gas.", "values": [{"quantity": "energy of the saddle, from the layer and the gas apart", "eV": {"r²SCAN+rVV10": 1.18, "HSE06-D3(BJ)": 1.2, "optB88-vdW": 0.91, "rev-vdW-DF2": 1.31, "ωB97M-V": 0.93}, "agreement": "The slab's 5 methods with dispersion agree on the sign, and span 0.40 eV, or 34% of r²SCAN+rVV10's value."}, {"quantity": "barrier, from the bound precursor to the saddle", "eV": {"r²SCAN+rVV10": 1.9, "HSE06-D3(BJ)": 1.96, "optB88-vdW": 1.87, "rev-vdW-DF2": 1.95, "ωB97M-V": 1.69}, "agreement": "The slab's 5 methods with dispersion span 0.27 eV, or 14% of r²SCAN+rVV10's value."}, {"quantity": "that top less the same reaction's on the clean face, each from its own reactants apart, in its own cell and at its own best site, which needn't be the same one", "eV": {"r²SCAN+rVV10": 0.15, "HSE06-D3(BJ)": 0.26, "optB88-vdW": 0.2, "rev-vdW-DF2": 0.22, "ωB97M-V": 0.09}, "agreement": "The slab's 5 methods with dispersion agree on the sign, and span 0.17 eV, or 113% of r²SCAN+rVV10's value."}, {"quantity": "reaction energy with all the products on the surface, from the layer and the gas apart", "eV": {"r²SCAN+rVV10": 0.77, "HSE06-D3(BJ)": 0.76, "optB88-vdW": 0.5, "rev-vdW-DF2": 0.91, "ωB97M-V": 0.44}, "agreement": "The slab's 5 methods with dispersion agree on the sign, and span 0.47 eV, or 61% of r²SCAN+rVV10's value."}, {"quantity": "reaction energy with its last product in the gas, from the layer and the gas apart", "eV": {"r²SCAN+rVV10": 1.08, "HSE06-D3(BJ)": 1.07, "optB88-vdW": 0.91, "rev-vdW-DF2": 1.21, "ωB97M-V": 0.75}, "agreement": "The slab's 5 methods with dispersion agree on the sign, and span 0.46 eV, or 43% of r²SCAN+rVV10's value."}], "states": [{"state": "the reaction's top", "energy_eV": 1.18, "lengths_Å": {"Ru144–O94": 2.85, "Ru144–C159": 2.89}, "height_of_its_Ru_above_the_undisturbed_layer's_highest_heavy_atom_Å": -1.2, "bonded_neighbours_Å": {"O94": "H95 0.96, Si79 1.63", "Ru144": "C155 1.88, C157 1.88, C146 2.07, C145 2.13, C147 2.26, C148 2.28", "C159": "O160 1.13"}, "bader_charges_e": {"O94": -1.44, "Ru144": 0.87, "C159": 1.17}, "gap_eV": {"r²SCAN+rVV10": 3.0, "HSE06-D3(BJ)": 3.96}, "dipole_e_Å": -0.12}, {"state": "the products on the surface", "energy_eV": 0.77, "lengths_Å": {"Ru144–O94": 2.33, "Ru144–C159": 4.06}, "height_of_its_Ru_above_the_undisturbed_layer's_highest_heavy_atom_Å": -1.5, "bonded_neighbours_Å": {"O94": "H95 0.97, Si79 1.64, Ru144 2.33", "Ru144": "C157 1.88, C155 1.88, C146 2.06, C145 2.14, C147 2.25, C148 2.25, O94 2.33", "C159": "O160 1.12"}, "bader_charges_e": {"O94": -1.45, "Ru144": 0.9, "C159": 1.19}, "gap_eV": {"r²SCAN+rVV10": 3.43, "HSE06-D3(BJ)": 4.45}, "dipole_e_Å": -0.28}, {"state": "the surface without what leaves", "energy_eV": 1.08, "lengths_Å": {"Ru144–O94": 2.34}, "height_of_its_Ru_above_the_undisturbed_layer's_highest_heavy_atom_Å": -1.5, "bonded_neighbours_Å": {"O94": "H95 0.96, Si79 1.64, Ru144 2.34", "Ru144": "C157 1.87, C155 1.88, C146 2.06, C145 2.14, C147 2.25, C148 2.25, O94 2.34"}, "bader_charges_e": {"O94": -1.43, "Ru144": 0.89}, "gap_eV": {"r²SCAN+rVV10": 3.65, "HSE06-D3(BJ)": 4.58}, "dipole_e_Å": -0.23}]}, {"sort": "an attack at a lone pair of the inhibitor's O", "equation": "[C₅H₉O₂]* + Ru(tmm)(CO)₃ → [C₅H₉O₂]Ru(tmm)(CO)₂* + CO", "outcome": "DFT converged a saddle. On the way in between the inhibitors, the potential found no hump that lay above both its own top of the reaction and a level 1.1 eV under the gas.", "doubts": ["Some of these results are doubtful; see the notes after them."], "values": [{"quantity": "energy of the saddle, from the layer and the gas apart", "eV": {"r²SCAN+rVV10": 1.12, "HSE06-D3(BJ)": 1.08, "optB88-vdW": 0.79, "rev-vdW-DF2": 1.16, "ωB97M-V": 0.89}, "agreement": "The slab's 5 methods with dispersion agree on the sign, and span 0.37 eV, or 33% of r²SCAN+rVV10's value."}, {"quantity": "barrier, from the bound precursor to the saddle", "eV": {"r²SCAN+rVV10": 1.84, "HSE06-D3(BJ)": 1.83, "optB88-vdW": 1.76, "rev-vdW-DF2": 1.8, "ωB97M-V": 1.65}, "agreement": "The slab's 5 methods with dispersion span 0.19 eV, or 10% of r²SCAN+rVV10's value."}, {"quantity": "reaction energy with all the products on the surface, from the layer and the gas apart", "eV": {"r²SCAN+rVV10": 0.83, "HSE06-D3(BJ)": 0.8, "optB88-vdW": 0.55, "rev-vdW-DF2": 0.91, "ωB97M-V": 0.54}, "agreement": "The slab's 5 methods with dispersion agree on the sign, and span 0.37 eV, or 45% of r²SCAN+rVV10's value."}, {"quantity": "reaction energy with its last product in the gas, from the layer and the gas apart", "eV": {"r²SCAN+rVV10": 1.05, "HSE06-D3(BJ)": 0.99, "optB88-vdW": 0.79, "rev-vdW-DF2": 1.07, "ωB97M-V": 0.77}, "agreement": "The slab's 5 methods with dispersion agree on the sign, and span 0.30 eV, or 29% of r²SCAN+rVV10's value."}], "states": [{"state": "the reaction's top", "energy_eV": 1.12, "lengths_Å": {"Ru144–O118": 2.8, "Ru144–C155": 2.92}, "height_of_its_Ru_above_the_undisturbed_layer's_highest_heavy_atom_Å": -0.1, "bonded_neighbours_Å": {"O118": "C116 1.21", "Ru144": "C157 1.88, C159 1.88, C146 2.07, C148 2.13, C147 2.27, C145 2.28", "C155": "O156 1.13"}, "bader_charges_e": {"O118": -1.24, "Ru144": 0.87, "C155": 1.16}, "gap_eV": {"r²SCAN+rVV10": 2.96, "HSE06-D3(BJ)": 3.87}, "dipole_e_Å": -0.48}, {"state": "the products on the surface", "energy_eV": 0.83, "lengths_Å": {"Ru144–O118": 2.28, "Ru144–C155": 3.7}, "height_of_its_Ru_above_the_undisturbed_layer's_highest_heavy_atom_Å": -0.1, "bonded_neighbours_Å": {"O118": "C116 1.22, Ru144 2.28", "Ru144": "C157 1.87, C159 1.88, C146 2.07, C148 2.15, C147 2.26, C145 2.26, O118 2.28", "C155": "O156 1.13"}, "bader_charges_e": {"O118": -1.24, "Ru144": 0.93, "C155": 1.21}, "gap_eV": {"r²SCAN+rVV10": 3.56, "HSE06-D3(BJ)": 4.36}, "dipole_e_Å": -0.68}, {"state": "the surface without what leaves", "energy_eV": 1.05, "lengths_Å": {"Ru144–O118": 2.25}, "height_of_its_Ru_above_the_undisturbed_layer's_highest_heavy_atom_Å": -0.3, "bonded_neighbours_Å": {"O118": "C116 1.22, Ru144 2.25", "Ru144": "C157 1.87, C159 1.88, C146 2.07, C148 2.15, C145 2.25, C147 2.26, O118 2.25"}, "bader_charges_e": {"O118": -1.25, "Ru144": 0.92}, "gap_eV": {"r²SCAN+rVV10": 3.51, "HSE06-D3(BJ)": 4.37}, "dipole_e_Å": -0.69}], "notes_on_the_results": {"doubts": ["Its saddle wasn't followed down to the reactants and the products."]}}], "rates": {"celsius": [150, 250, 350], "gas_pressure_Pa": 10, "log10_collisions_with_a_site_per_second": [4.2, 4.2, 4.1], "the_whole_molecule": {"vibrations": "estimated", "entropy_of_adsorption_J_per_mol_K_at_250_C_and_1_bar": -184, "desorption": {"log10_prefactor_per_second_at_250_C": 17.6, "arrhenius_activation_energy_eV_at_250_C": {"r²SCAN+rVV10": 0.6, "rev-vdW-DF2": 0.53, "optB88-vdW": 0.85, "HSE06-D3(BJ)": 0.64, "ωB97M-V": 0.64}, "log10_rate_constant_per_second": {"r²SCAN+rVV10": [10.3, 11.7, 12.7], "rev-vdW-DF2": [11.2, 12.5, "at once"], "optB88-vdW": [7.4, 9.4, 10.7], "HSE06-D3(BJ)": [9.9, 11.4, 12.4], "ωB97M-V": [9.9, 11.3, 12.3], "spread": [3.8, 3.1, null]}}, "log10_share_of_sites_taken_if_it_did_not_react": {"r²SCAN+rVV10": [-6.1, -7.6, -8.5], "rev-vdW-DF2": [-7.0, -8.3, -9.1], "optB88-vdW": [-3.2, -5.2, -6.5], "HSE06-D3(BJ)": [-5.7, -7.2, -8.2], "ωB97M-V": [-5.6, -7.2, -8.2], "spread": [3.8, 3.1, 2.6]}}, "reactions": [{"equation": "O–H* + Ru(tmm)(CO)₃ → O–Ru(CO)₃(tmm·H)*", "note": "By r²SCAN+rVV10 at 250 °C its product mostly falls back, so its rate rests on the assumed further step, and would be higher if that is quicker.", "vibrations": "calculated and estimated", "over_its_transition_state_from_the_bound_molecule": {"log10_prefactor_per_second_at_250_C": 12.8, "arrhenius_activation_energy_eV_at_250_C": {"r²SCAN+rVV10": 1.52, "rev-vdW-DF2": 1.53, "optB88-vdW": 1.54, "HSE06-D3(BJ)": 1.61, "ωB97M-V": 1.5}, "log10_rate_constant_per_second": {"r²SCAN+rVV10": [-5.3, -1.8, 0.5], "rev-vdW-DF2": [-5.4, -1.9, 0.4], "optB88-vdW": [-5.5, -2.0, 0.4], "HSE06-D3(BJ)": [-6.4, -2.7, -0.2], "ωB97M-V": [-5.1, -1.6, 0.7], "spread": [1.3, 1.1, 0.9]}}, "log10_reverse_rate_constant_per_second": {"r²SCAN+rVV10": [-1.9, 1.0, 3.0], "rev-vdW-DF2": [-1.0, 1.7, 3.6], "optB88-vdW": [-2.1, 0.9, 2.9], "HSE06-D3(BJ)": [-1.9, 1.1, 3.1], "ωB97M-V": [-3.5, -0.2, 2.0], "spread": [2.5, 1.9, 1.6]}, "log10_rate_of_first_reaching_its_product_per_site_per_second": {"r²SCAN+rVV10": [-11.4, -9.4, -8.0], "rev-vdW-DF2": [-12.4, -10.2, -8.7], "optB88-vdW": [-8.7, -7.2, -6.2], "HSE06-D3(BJ)": [-12.1, -9.9, -8.4], "ωB97M-V": [-10.7, -8.8, -7.5], "spread": [3.7, 3.0, 2.5]}, "log10_rate_per_site_per_second_if_it_were_the_only_reaction": {"r²SCAN+rVV10": [-11.4, -10.5, -11.0], "rev-vdW-DF2": [-12.5, -12.0, -12.3], "optB88-vdW": [-8.7, -8.2, -9.1], "HSE06-D3(BJ)": [-12.1, -11.0, -11.5], "ωB97M-V": [-10.7, -9.0, -9.5], "spread": [3.8, 3.8, 3.2]}}, {"equation": "Ru(tmm)(CO)₃ → Ru(tmm)(CO)₂* + CO", "vibrations": "estimated", "over_its_transition_state_from_the_bound_molecule": {"log10_prefactor_per_second_at_250_C": 13.3, "log10_rate_constant_per_second": {"r²SCAN+rVV10": [-8.9, -4.6, -1.7], "rev-vdW-DF2": [-9.5, -5.1, -2.2], "optB88-vdW": [-8.6, -4.4, -1.6], "HSE06-D3(BJ)": [-9.6, -5.2, -2.2], "ωB97M-V": [-6.4, -2.6, -0.1], "spread": [3.2, 2.6, 2.1]}}, "log10_rate_per_site_per_second_if_it_were_the_only_reaction": {"r²SCAN+rVV10": [-15.0, -12.2, -10.3], "rev-vdW-DF2": [-16.5, -13.4, -11.3], "optB88-vdW": [-11.8, -9.6, -8.1], "HSE06-D3(BJ)": [-15.3, -12.4, -10.4], "ωB97M-V": [-12.0, -9.8, -8.2], "spread": [4.7, 3.8, 3.2]}}, {"equation": "[C₅H₉O₂]* + Ru(tmm)(CO)₃ → [C₅H₉O₂]Ru(tmm)(CO)₂* + CO, where the inhibitor's group is in square brackets", "vibrations": "estimated", "over_its_transition_state_from_the_bound_molecule": {"log10_prefactor_per_second_at_250_C": 13.5, "arrhenius_activation_energy_eV_at_250_C": {"r²SCAN+rVV10": 1.81, "rev-vdW-DF2": 1.77, "optB88-vdW": 1.73, "HSE06-D3(BJ)": 1.8, "ωB97M-V": 1.62}, "log10_rate_constant_per_second": {"r²SCAN+rVV10": [-8.0, -3.9, -1.1], "rev-vdW-DF2": [-7.5, -3.5, -0.8], "optB88-vdW": [-7.1, -3.1, -0.5], "HSE06-D3(BJ)": [-8.0, -3.9, -1.1], "ωB97M-V": [-5.7, -2.1, 0.4], "spread": [2.3, 1.8, 1.5]}}, "log10_reverse_rate_constant_per_second": {"r²SCAN+rVV10": [9.4, 10.0, 10.5], "rev-vdW-DF2": [9.9, 10.4, 10.8], "optB88-vdW": [9.9, 10.4, 10.8], "HSE06-D3(BJ)": [9.5, 10.1, 10.5], "ωB97M-V": [8.7, 9.4, 9.9], "spread": [1.2, 1.0, 0.9]}, "desorption_of_its_by_product": "at once", "log10_chance_that_a_colliding_molecule_reacts_before_it_leaves": {"r²SCAN+rVV10": [-18.3, -15.6, -13.7], "rev-vdW-DF2": [-18.8, -16.0, -14.0], "optB88-vdW": [-14.5, -12.5, -11.1], "HSE06-D3(BJ)": [-17.9, -15.3, -13.4], "ωB97M-V": [-15.6, -13.4, -11.9], "spread": [4.3, 3.5, 2.9]}, "log10_rate_per_site_per_second_if_it_were_the_only_reaction": {"r²SCAN+rVV10": [-14.1, -11.4, -9.6], "rev-vdW-DF2": [-14.6, -11.8, -9.9], "optB88-vdW": [-10.2, -8.3, -7.0], "HSE06-D3(BJ)": [-13.6, -11.1, -9.3], "ωB97M-V": [-11.4, -9.2, -7.8], "spread": [4.4, 3.5, 2.9]}}]}}, "run_times": ["annealing of the layer with the learned potential PET-MAD and D3(BJ), 2 runs (143 to 157 atoms): 914 to 1,053 s each on 16 vCPUs (Intel Xeon).", "search for the precursor's poses on the layer with the learned potential PET-MAD and D3(BJ), 2 runs (160 to 174 atoms): 678 to 711 s each on 16 vCPUs (AMD EPYC).", "search for the precursor's reaction in the layer with the learned potential PET-MAD and D3(BJ), 6 runs (160 to 174 atoms): 2,133 to 3,411 s each on 16 vCPUs (AMD EPYC).", "r²SCAN+rVV10 relaxation of a molecule in the DFT code, with the learned potential PET-MAD choosing the steps, 2 runs (2 to 17 atoms): 14 to 42 s each on 8 vCPUs (AMD EPYC).", "r²SCAN+rVV10 single point of a molecule in the DFT code, with a search for lower electronic states, 2 runs (2 to 17 atoms): 18 to 45 s each on 8 vCPUs (AMD EPYC).", "r²SCAN+rVV10 relaxation, with the learned potential PET-MAD choosing the steps, 28 runs (143 to 174 atoms): 36 to 211 s each on 16 vCPUs (AMD EPYC, Intel Xeon).", "anneals by molecular dynamics, and relaxations with a learned potential, and not DFT, 10 runs (160 to 174 atoms): 60 to 204 s each on one shared H100.", "r²SCAN+rVV10 single point, with a search for lower electronic states, 20 runs (143 to 174 atoms): 76 to 935 s each on 16 vCPUs (AMD EPYC, Intel Xeon).", "r²SCAN+rVV10 search for a saddle in the DFT code, with the learned potential PET-MAD choosing the steps, 11 runs (160 to 174 atoms): 117 to 982 s each on 16 vCPUs (AMD EPYC, Intel Xeon).", "rev-vdW-DF2 single point, with a search for lower electronic states, 2 runs (143 to 157 atoms): 45 to 147 s each on 16 vCPUs (AMD EPYC, Intel Xeon).", "optB88-vdW single point, with a search for lower electronic states, 2 runs (143 to 157 atoms): 42 to 43 s each on 16 vCPUs (AMD EPYC).", "HSE06-D3(BJ) single point, with a search for lower electronic states, 2 runs (143 to 157 atoms): 256 to 343 s each on 16 vCPUs (Intel Xeon).", "ωB97M-V single point, with a search for lower electronic states, 2 runs (143 to 157 atoms): 939 to 962 s each on 16 vCPUs (Intel Xeon).", "rev-vdW-DF2 single point of a molecule in the DFT code, with a search for lower electronic states, 2 runs (2 to 17 atoms): 12 to 36 s each on 8 vCPUs (AMD EPYC).", "optB88-vdW single point of a molecule in the DFT code, with a search for lower electronic states, 2 runs (2 to 17 atoms): 10 to 38 s each on 8 vCPUs (AMD EPYC).", "HSE06-D3(BJ) single point of a molecule in the DFT code, with a search for lower electronic states (17 atoms): 16 s on one H200.", "ωB97M-V single point of a molecule in the DFT code, with a search for lower electronic states (17 atoms): 24 s on one H200.", "HSE06-D3(BJ) single point of a molecule in the DFT code, with a search for lower electronic states (2 atoms): 11 s on 8 vCPUs (AMD EPYC).", "ωB97M-V single point of a molecule in the DFT code, with a search for lower electronic states (2 atoms): 28 s on 8 vCPUs (AMD EPYC).", "rev-vdW-DF2 single points on 9 structures in the DFT code, with a search for lower electronic states, 2 runs (160 to 174 atoms): 417 to 1,703 s each on 16 vCPUs (AMD EPYC, Intel Xeon).", "optB88-vdW single points on 9 structures in the DFT code, with a search for lower electronic states, 2 runs (160 to 174 atoms): 509 to 1,345 s each on 16 vCPUs (AMD EPYC, Intel Xeon).", "HSE06-D3(BJ) single points on 9 structures in the DFT code, with a search for lower electronic states, 2 runs (160 to 174 atoms): 3,931 to 6,022 s each on 16 vCPUs (Intel Xeon).", "a run of the DFT code that needed more memory, 2 runs (158 to 174 atoms): 7,046 to 8,818 s each on 16 vCPUs (AMD EPYC, Intel Xeon).", "ωB97M-V single points on 9 structures in the DFT code, with a search for lower electronic states, 2 runs (160 to 174 atoms): 9,395 to 15,561 s each on 32 vCPUs (Intel Xeon).", "r²SCAN+rVV10 force constants by finite differences in the DFT code, 3 runs (143 to 160 atoms): 481 to 942 s each on 16 vCPUs (AMD EPYC, Intel Xeon).", "r²SCAN+rVV10 force constants by finite differences in the DFT code (17 atoms): 810 s on 8 vCPUs (AMD EPYC)."]}